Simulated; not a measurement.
{"formula": "CaLaY", "space_group": "P4/nmm", "property": "relaxed structure and formation energy", "method": {"name": "r²SCAN", "program": "dft", "known_error": "On alloys and other crystals with few anions or none in our tests, it missed measured formation enthalpies by 0.05 eV per atom and volumes by 1.5% on average. Its competing phases and elements may have used any of our builds. Put on one zero, their energies agreed within 0.13 meV per atom in nine of ten, but about one magnetic run in fifty ended in another state."}, "notes": ["A learned potential took the relaxation's first steps, and DFT finished it. No distortion of lower symmetry was looked for, except any that an order of spins or orbitals brings, so the crystal may be unstable against one.", "The hull is built from a list of measured and predicted phases of these elements, in the same method. Most of those were relaxed by a learned potential and then loosely by DFT, which in a few left the potential's cell as it was.", "In our tests the cohesive energies of 22 transition metals missed by 0.4 eV per atom on average, and a compound carries its elements' errors in proportion.", "The states at the Fermi level are averaged over about 0.1 eV.", "The formation energy is relative to fcc Ca, double hcp La and hcp Y (ferromagnetic in r²SCAN, unlike the real metal; the moments lower that metal by about 40 meV per Y atom).", "Our list of phases has no other structure of this formula, so none was compared.", "r²SCAN can give a metal moments that are too large, or that the real one lacks, and can choose the wrong order."], "caution": "Some of these results are doubtful; see the notes after them.", "values": {"formation_energy_eV_per_atom": 0.036, "energy_above_hull_meV_per_atom": 36, "cohesive_energy_eV_per_atom": 3.34, "band_gap_eV": 0.0, "states_at_fermi_level_per_eV_per_atom": 1.08, "unenhanced_sommerfeld_coefficient_mJ_per_K2_per_mol_of_atoms": 2.55, "density_g_per_cm3": 3.87, "volume_Å3_per_atom": 38.32, "magnetic_order": "antiferromagnetic", "kind_of_order_is_decided_in_this_method": true, "net_moment_μB_per_formula_unit": 0.0, "dimensions_of_bonding": 3, "is_polar": false, "nearest_neighbours_Å": {"Y–Y": 3.64, "La–Y": 3.67, "Ca–Ca": 3.73}, "neighbours": {"Ca": "8 Ca (4 at 3.73 and 4 at 4.00 Å) and 4 La at 3.96 Å [cuboctahedron]", "La": "4 Y at 3.67 Å, 4 La at 3.73 Å and 4 Ca at 3.96 Å [cuboctahedron]", "Y": "8 Y (4 at 3.64 and 4 at 3.73 Å) and 4 La at 3.67 Å [cuboctahedron]"}, "lowest_mixture_of_other_formulas": [{"formula": "Ca", "share_of_atoms": 0.333}, {"formula": "La", "share_of_atoms": 0.333}, {"formula": "Y", "share_of_atoms": 0.333}], "energy_above_that_mixture_meV_per_atom": 36}, "structure": {"origin_choice": 2, "cell": {"a": 3.731, "c": 16.513}, "sites": [["Ca", "2c", 0.25, 0.25, 0.0912], ["La", "2c", 0.25, 0.25, 0.73], ["Y", "2c", 0.25, 0.25, 0.4243]], "relaxed_in": "r²SCAN", "before_relaxation": {"source": "a calculated one from the Alexandria database", "space_group": "P4/nmm", "origin_choice": 2, "cell": {"a": 3.698, "c": 16.263}, "sites": [["Ca", "2c", 0.25, 0.25, 0.0909], ["La", "2c", 0.25, 0.25, 0.7324], ["Y", "2c", 0.25, 0.25, 0.4226]]}}, "notes_on_the_results": {"notes": ["In its magnetic order, a distortion strains the crystal by up to 0.3% and shifts atoms by up to 0.03 Å, which is averaged out in the structure that is given."]}, "run_times": {"relaxation_and_ground_state": ["The learned potential PET-MAD, first guess at the structure, which DFT may not use (6 atoms): 13 s on 4 vCPUs (AMD EPYC).", "r²SCAN single point, 6 runs: from 12 s (6 atoms, 256 k-points, light settings) to 88 s (12 atoms, 128 k-points, spin-polarised, light settings) on 4 vCPUs (AMD EPYC), summing to 5.0 min.", "r²SCAN single point, 4 runs (spin-polarised, light settings): from 22 s (12 atoms, 128 k-points) to 2.0 min (24 atoms, 64 k-points) on 16 vCPUs (AMD EPYC), summing to 3.8 min.", "r²SCAN relaxation, 5 runs (spin-polarised): from 28 s (6 atoms, 196 k-points, 5 steps) to 80 s (12 atoms, 100 k-points, 6 steps) on 16 vCPUs (AMD EPYC), summing to 4.5 min.", "r²SCAN single point with band energies (12 atoms, 200 k-points, bands at 148 k-points, spin-polarised): 97 s on 16 vCPUs (AMD EPYC).", "Together these used 3.0 vCPU-hours."]}}